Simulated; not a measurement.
{"material": "amorphous Hf₅₁La₂₉Sc₂₀ oxynitride with 50% N", "nominal_atomic_percent": {"Hf": 21.21, "La": 12.06, "N": 29.2, "O": 29.2, "Sc": 8.32}, "how_its_cells_were_made": "The learned potential PET-MAD-S 1.6 cooled 6 melts of about 99 atoms (starting temperature 4200 to 4500 K) at 93 to 99 K/ps, with its pressure corrected to DFT's, to 45% of their starting temperature, and then to 300 K in a few ps. VASP, in r²SCAN+rVV10 without spin, then relaxed each glass's atoms and volume at 0 K. Springs kept the hot anions from pairing. So fast a quench leaves more disorder than a real glass has, and the composition may really crystallise or unmix.", "cells": 6, "density": {"method": "The volume that VASP's r²SCAN+rVV10 gave after the learned potential's quench.", "known_error": "It was 4% from the measured density (root mean square) in 45 oxide glasses and dense films.", "g_per_cm3": 7.7}, "thermal_conductivity": {"method": "Calculated by the harmonic theory of Allen and Feldman, in r²SCAN+rVV10 without spin, by our plane-wave PAW DFT code. That relaxed each cell's atoms again at its volume, to 0.003 eV/Å, and found its force constants by perturbation theory, at 500 eV and Γ. They were interpolated to 4×4×4 wavevectors, with the long-ranged forces of the Born charges. A mode's diffusivity sums its couplings to the others by the heat flux, and we gave that sum's delta function a Gaussian's standard deviation of 0.99 to 1.1 meV, which is four spacings of the lower half of the modes. The modes have Bose–Einstein statistics, and the structure is frozen at every temperature. Anharmonicity, the long free paths of sound waves, any electrons' heat and a film's interfaces are left out.", "known_error": "It usually reads low, and it failed its check on films. For about 55 bulk oxide glasses at room temperature, it gave a median 0.8 of the measured value, and 0.65 to 1.1 for eight in ten. About a quarter of those were measured as diffusivities, which we multiplied by our own heat capacities. For 19 oxide and nitride films the median was 0.8 too, but that range was 0.5 to 1.6, and it predicted the changes between one laboratory's films no better than assuming none. In–Zn and In–Ga–Zn oxides read 0.45 to 0.75, and no oxide of Hf or Zr could be checked. Other temperatures are nearly unchecked, and the cold values can be much lower still, as Si₃N₄'s was at 100 K.", "numerical_tests": "In tests on three to fourteen oxide cells each, other k-points, a higher cutoff or HSE06 moved the value at 300 K by under 2%. Twice the atoms moved Al₂O₃'s by 2%, and SiO₂'s by −1 ± 8%. VASP's force constants, with our own sum, agreed within 3% in two cells.", "cautions": ["Some of these results are doubtful; see the notes after them."], "at_300_k_w_per_m_k": 0.741, "its_standard_error_over_the_cells": 0.01, "by_cell_at_300_k_w_per_m_k": {"1": 0.771, "2": 0.716, "3": 0.713, "4": 0.754, "5": 0.783, "6": 0.713}, "thermal_diffusivity_at_300_k_mm2_per_s": 0.329, "by_temperature_w_per_m_k": {"100 K": 0.386, "150 K": 0.52, "200 K": 0.62, "250 K": 0.691, "300 K": 0.741, "400 K": 0.803, "500 K": 0.837, "600 K": 0.857}, "notes_on_the_results": {"cautions": ["In cells 1 and 4, some interpolated modes away from Γ are imaginary, and are left out."]}}, "minimum_thermal_conductivity": {"method": "Cahill and Pohl's formula, for comparison, with the speeds of sound from Voigt's averages of VASP's r²SCAN+rVV10 elastic constants. For those a learned potential proposed how the ions follow a strain.", "known_error": "For about 75 oxides and nitrides, the value at 300 K was a median 1.0 times the measured one, and 0.7 to 1.6 for eight in ten. Such cells' Young's moduli average about a fifth under the measured ones, so the speeds are probably a tenth low.", "longitudinal_and_transverse_speeds_km_per_s": [4.81, 2.44], "at_300_k_w_per_m_k": 0.83, "at_high_temperature_w_per_m_k": 0.91}, "thermodynamics": {"method": "Our harmonic sums over the same r²SCAN+rVV10 modes of our DFT code, at constant volume.", "known_error": "They weren't checked against measurements. They leave out anharmonicity, expansion, the glass transition and the configurational entropy.", "heat_capacity_j_per_g_k": {"100 K": 0.133, "150 K": 0.192, "200 K": 0.237, "250 K": 0.269, "300 K": 0.292, "400 K": 0.321, "500 K": 0.337, "600 K": 0.347}, "vibrational_entropy_at_300_k_j_per_k_and_mole_of_atoms": 22.3, "zero_point_energy_mev_per_atom": 61.9}, "vibrations": {"method": "Our sums over the same harmonic r²SCAN+rVV10 modes and Allen–Feldman diffusivities of our DFT code, with the cells pooled. A participation ratio is 1 where all atoms share a mode's energy equally.", "known_error": "They weren't checked against measurements. In four cells of various glasses, VASP's wavenumbers agreed within about 5 cm⁻¹ (root mean square). So small a cell describes the lowest band poorly, and overstates a localised mode's participation ratio.", "columns": ["per cent of the modes", "their mean diffusivity in mm²/s", "per cent of the conductivity at 300 K", "their mean participation ratio at Γ", "per cent of the infrared intensity at Γ, by the Born charges of every cell"], "by_wavenumber_per_cm": {"0 to 50": [2.4, 0.76, 7.1, 0.15, 0.3], "50 to 100": [9.8, 0.47, 17.6, 0.24, 1.2], "100 to 150": [11.9, 0.362, 16.2, 0.27, 2.3], "150 to 200": [9.8, 0.284, 10.1, 0.31, 3.6], "200 to 250": [7.6, 0.224, 6.0, 0.32, 6.3], "250 to 300": [7.4, 0.246, 6.1, 0.29, 10.7], "300 to 350": [7.4, 0.288, 6.7, 0.31, 13.7], "350 to 400": [7.1, 0.32, 6.8, 0.31, 17.1], "400 to 450": [7.1, 0.323, 6.4, 0.3, 12.1], "450 to 500": [6.5, 0.305, 5.1, 0.28, 10.0], "500 to 550": [6.0, 0.292, 4.1, 0.26, 8.7], "550 to 600": [4.9, 0.31, 3.2, 0.26, 5.2], "600 to 650": [3.5, 0.305, 2.0, 0.23, 3.3], "650 to 700": [3.2, 0.268, 1.5, 0.18, 2.4], "700 to 750": [2.7, 0.198, 0.8, 0.15, 1.4], "750 to 800": [1.7, 0.117, 0.3, 0.08, 1.2], "800 to 850": [0.9, 0.054, 0.1, 0.04, 0.7], "850 to 900": [0.1, 0.01, 0.0, 0.02, 0.0]}}, "dielectric_response": {"method": "Perturbation theory in r²SCAN+rVV10 by our DFT code, on a shifted 2×2×2 mesh, with the ions' part from the harmonic modes at Γ. One soft mode can dominate that part in a cell, so these are medians over every cell.", "known_error": "These weren't themselves checked against measurements. In 356 oxide cells both constants were a median 2% above those of a method in VASP, whose static constant erred by about 25% against measured oxides. That one was 1.6 to 1.8 times too high for five of nine films with much La or Zr, and only 0.4 to 0.6 of the four highest measured constants, those of Nb₂O₅, SrTa₂O₆, LaLuO₃ and a bismuth borate.", "electronic_dielectric_constant": 5.82, "static_dielectric_constant": 26.5, "mean_born_charges_e": {"Hf": 4.46, "La": 4.25, "N": -3.32, "O": -2.74, "Sc": 3.64}}, "run_times": ["r²SCAN+rVV10 relaxation, perturbation theory with a field and Allen–Feldman sums in our DFT code, 6 runs (96 to 101 atoms): 752 to 1,128 s each on 16 vCPUs (AMD EPYC)."]}